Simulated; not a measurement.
{"formula": "Ce3Pr2TbN6", "space_group": "C2/m", "property": "relaxed structure and formation energy", "method": {"name": "r²SCAN", "program": "our DFT code", "known_error": "On compounds of trivalent lanthanides with 4f in the core in our tests, it missed measured volumes by 1.5% and five formation enthalpies by 0.1 eV per atom on average. Its competing phases and elements may have used any of our builds. Put on one zero, their energies agreed within 0.13 meV per atom in nine of ten, but about one magnetic run in fifty ended in another state."}, "notes": ["A learned potential took the relaxation's first steps, and DFT finished it. No distortion of lower symmetry was looked for, except any that an order of spins or orbitals brings, so the crystal may be unstable against one.", "The hull is built from a list of measured and predicted phases of these elements, in the same method. Most of those were relaxed by a learned potential and then loosely by DFT, which in a few left the potential's cell as it was.", "The states at the Fermi level are averaged over about 0.1 eV.", "A label such as Ce1 counts that element's sites, in the structure's order.", "Our list of phases has no other structure of this formula, so none was compared.", "Pr and Tb are calculated as trivalent, with their 4f electrons held in the core, so those moments and levels are left out. Their PAW files are pslibrary's, regenerated with an added f projector that was set by agreement with VASP.", "Holding 4f in the core leaves false steps in formation energy from one lanthanide to the next. The energy above the hull mostly cancels these steps. r²SCAN leaves the 4f electron of trivalent Ce at the Fermi level, which can make an insulator a metal. A partly filled 4f shell has several states in r²SCAN, and a calculation can end in one that is up to 0.1 eV per atom above the lowest. A frozen 4f shell overstates the lanthanides' contraction.", "r²SCAN can give a metal moments that are too large, or that the real one lacks, and can choose the wrong order.", "The moment on Ce is the spin alone, without the orbital moment, which opposes the spin and is usually larger."], "values": {"formation_energy_eV_per_atom": -1.678, "energy_above_hull_meV_per_atom": 10, "band_gap_eV": 0.0, "states_at_fermi_level_per_eV_per_atom": 0.52, "unenhanced_sommerfeld_coefficient_mJ_per_K2_per_mol_of_atoms": 1.22, "density_g_per_cm3": 7.94, "volume_Å3_per_atom": 16.47, "magnetic_order_without_the_4f_moments_of_Pr_and_Tb": "antiferromagnetic", "kind_of_order_is_decided_in_this_method": true, "net_moment_without_the_4f_moments_of_Pr_and_Tb_μB_per_formula_unit": 0.0, "dimensions_of_bonding": 3, "is_polar": false, "nearest_neighbours_Å": {"Ce–N": 2.47, "Tb–N": 2.52, "Pr–N": 2.6}, "neighbours": {"Ce1": "6 N (4 at 2.49 and 2 at 2.57 Å), 6 Ce (4 at 3.59 and 2 at 3.61 Å), 4 Pr at 3.60 Å and 2 Tb at 3.60 Å [CeN₆ octahedron]", "Ce2": "6 N (2 at 2.47, 2 at 2.48 and 2 at 2.59 Å), 6 Ce (1 at 3.57, 2 at 3.59 and 3 at 3.61 Å), 2 Tb at 3.59 Å and 4 Pr at 3.60 Å [CeN₆ octahedron]", "Pr": "6 N (4 at 2.60 and 2 at 2.61 Å), 6 Ce at 3.60 Å, 3 Pr at 3.60 Å and 3 Tb at 3.60 Å [PrN₆ octahedron]", "Tb": "6 N at 2.52 Å, 6 Ce (4 at 3.59 and 2 at 3.60 Å) and 6 Pr at 3.60 Å [TbN₆ octahedron]", "N1": "3 Ce (2 at 2.47 and 1 at 2.57 Å), 1 Tb at 2.52 Å and 2 Pr at 2.61 Å", "N2": "3 Ce (1 at 2.48, 1 at 2.49 and 1 at 2.59 Å), 1 Tb at 2.52 Å and 2 Pr at 2.60 Å"}, "lowest_mixture_of_other_formulas": [{"formula": "CePrN2", "space_group": "R-3m", "share_of_atoms": 0.6, "formation_energy_eV_per_atom": -1.621, "structure_is_by_analogy": true}, {"formula": "Ce5PrN6", "space_group": "C2/m", "share_of_atoms": 0.2, "formation_energy_eV_per_atom": -1.671, "structure_is_from": "Alexandria"}, {"formula": "CeTb5N6", "space_group": "C2/m", "share_of_atoms": 0.2, "formation_energy_eV_per_atom": -1.902, "structure_is_from": "Alexandria"}], "energy_above_that_mixture_meV_per_atom": 10}, "structure": {"cell": {"a": 6.234, "b": 10.8, "c": 6.227, "beta": 109.47}, "sites": [["Ce", "2a", 0, 0, 0], ["Ce", "4g", 0, 0.3346, 0], ["Pr", "4h", 0, 0.1668, 0.5], ["Tb", "2d", 0, 0.5, 0.5], ["N", "4i", 0.2644, 0, 0.7599], ["N", "8j", 0.2471, 0.3391, 0.7587]], "relaxed_in": "r²SCAN", "before_relaxation": {"source": "a calculated one from the Alexandria database", "space_group": "C2/m", "cell": {"a": 6.229, "b": 10.788, "c": 6.213, "beta": 109.51}, "sites": [["Ce", "2a", 0, 0, 0], ["Ce", "4g", 0, 0.3343, 0], ["Pr", "4h", 0, 0.1667, 0.5], ["Tb", "2d", 0, 0.5, 0.5], ["N", "4i", 0.2655, 0, 0.7639], ["N", "8j", 0.2489, 0.3389, 0.7632]]}}, "notes_on_the_results": {"notes": ["Through its 6 N, each Ce shares edges with 6 Ce, 4 Pr and 2 Tb, and corners with 4 Pr and 2 Tb. Through its 6 N, Pr shares edges with 6 Ce, 3 Pr and 3 Tb, and corners with 6 Ce. Through its 6 N, Tb shares edges with 6 Ce and 6 Pr, and corners with 6 Ce.", "The formation energy is relative to fcc Ce, double hcp Pr, hcp Tb (taken without spin, though weak 5d moments would lower that metal by about 20 meV per atom in r²SCAN with 4f frozen) and N₂ molecules."]}, "run_times": {"relaxation_and_ground_state": ["The learned potential PET-OMat, first guess at the structure, which DFT may not use (12 atoms): 17 s on 4 vCPUs (AMD EPYC).", "Our DFT code, r²SCAN single point, 2 runs (12 atoms): 23 s (60 k-points, spin-polarised) and 31 s (192 k-points, light settings) on 4 vCPUs (Intel Xeon).", "Our DFT code, r²SCAN single point, 18 runs (spin-polarised): from 7 s (12 atoms, 192 k-points, light settings) to 88 s (24 atoms, 256 k-points) on 16 vCPUs, summing to 8.7 min.", "Our DFT code, r²SCAN relaxation (12 atoms, 6×6×6 k-mesh, spin-polarised, 5 steps): 33 s on 16 vCPUs (Intel Xeon).", "Our DFT code, r²SCAN single point with band energies (24 atoms, 256 k-points, bands at 180 k-points, spin-polarised): 3.0 min on 16 vCPUs (Intel Xeon).", "Together these used 3.3 vCPU-hours."]}}